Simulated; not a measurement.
{"formula": "Yb2BiO2(AsO4)", "space_group": "Cmc2_1", "property": "magnetic ground state among collinear orders", "method": {"name": "r²SCAN", "program": "dft", "known_error": "On compounds of Ce, Yb and the actinides in our tests, it told rightly whether a magnet has a net moment or is an antiferromagnet in 29 of 41, and gave moments to 30 of 43 that have no magnetic order. Its competing phases and elements may have used any of our builds. Put on one zero, their energies agreed within 0.13 meV per atom in nine of ten, but about one magnetic run in fifty ended in another state."}, "notes": ["The moments are spins alone, and a site's is that within a sphere whose radius is about 0.4 of its atom's shortest bond.", "The values with spin–orbit coupling rest on a further run, with no atom moved and the spins started along c. All the others leave it out.", "r²SCAN binds trivalent Yb too weakly, by about 0.6 eV for each Yb atom beyond its usual error, and divalent YbCl₂ by 0.4, in our tests against measurement.", "r²SCAN can give a metal moments that are too large, or that the real one lacks, and can choose the wrong order."], "caution": "Some of these results are doubtful; see the notes after them.", "structure": {"cell": {"a": 8.842, "b": 12.009, "c": 5.59}, "sites": [["Yb", "8b", 0.2, 0.1064, 0], ["Bi", "4a", 0, 0.4065, 0.0058], ["As", "4a", 0, 0.1805, 0.458], ["O", "4a", 0, 0.0527, 0.3196], ["O", "4a", 0, 0.1779, 0.7622], ["O", "8b", 0.1535, 0.4997, 0.751], ["O", "8b", 0.1585, 0.2435, 0.3482]], "relaxed_in": "r²SCAN", "starting_structure": "a guess, made by putting other elements into another crystal's structure, and relaxing or resizing it with learned potentials"}, "values": {"magnetic_order": "ferromagnetic", "kind_of_order_is_decided_in_this_method": false, "net_moment_μB_per_formula_unit": 0.25, "magnetisation_T": 0.02, "site_moments_μB": {"Yb": 0.13}, "spin_polarisation_at_fermi_level_percent": -82, "with_spin_orbit": {"net_spin_moment_μB_per_formula_unit": 0.25}, "without_it_on_the_same_k_points": {"net_spin_moment_μB_per_formula_unit": 0.3}, "list_of_orders": [{"order": "parallel spins", "energy_meV_per_magnetic_atom": 0}, {"order": "no moments", "energy_meV_per_magnetic_atom": 2.9}]}, "ground_state": {"method": "r²SCAN", "program": "dft", "energy_above_hull_meV_per_atom": 165}, "notes_on_the_results": {"notes": ["By their coarse meshes of k-points, the list's energies can be several meV off.", "The polarisation is averaged over about 0.1 eV, and is negative since it favours the minority spin.", "The magnetic order is undecided, since the lowest states are too close to rank with confidence. The values are for one of them. The pairs that O bridges at over 140° are Yb–O–Yb at 5.18 Å (148°).", "No state is clearly lower than this one, of those found from seven collinear starts. The list's distances and energies, per Yb, are from rougher runs with fewer k-points, on the structure relaxed from parallel spins. With the full k-points, and relaxed only where that promised a gain, the best other state lies 3.4 meV per Yb higher. One rougher run, whose opposed spins are slight within the atomic spheres, ended level with parallel spins, and isn't counted among the other states.", "It isn't a half-metal: the majority spin has a gap of 0.07 eV, but the Fermi level lies 0.22 eV above it. r²SCAN puts ytterbium's filled 4f states too high, which often closes a gap, and then makes its magnetic order and spin polarisation unreliable. In that functional the crystal's electrons nearly fill whole bands, so the real one may well be a semiconductor.", "Spin–orbit coupling takes the ground state's density of states at the Fermi level from 0.63 to 1.28 per eV per atom. So large a change may come from a sharp peak, and is then unreliable.", "Its moment on Yb probably comes from its 4f states lying too high, since divalent Yb has none."]}}